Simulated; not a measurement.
{"formula": "ScHTe", "space_group": "P-6m2", "property": "spin–orbit splittings at the band edges", "method": {"name": "r²SCAN with spin–orbit coupling", "program": "dft", "known_error": "In our tests on 11 semiconductors with no atom heavier than tellurium, r²SCAN's split-off energies were typically 5% under the measured ones (in Carrier and Wei, arXiv:cond-mat/0403409), while its gaps are usually too narrow, and its spin splittings have had only one test against measurement (Sakano et al., arXiv:1205.3005)."}, "notes": ["The bands, and so the gap, were made self-consistent with spin–orbit coupling, with no atom moved."], "caution": "The crystal's structure or ground state is in some doubt; see the notes after the results.", "structure": {"cell": {"a": 3.795, "c": 4.017}, "sites": [["Sc", "1a", 0, 0, 0], ["H", "1c", "1/3", "2/3", 0], ["Te", "1f", "2/3", "1/3", 0.5]], "relaxed_in": "r²SCAN", "starting_structure": "a calculated one, made by putting other elements into a structure from the Materials Project or the Crystallography Open Database and relaxing it with the learned potential PET-OMat"}, "values": {"r²SCAN_gap_without_the_coupling_eV": 0.83, "r²SCAN_gap_with_the_coupling_eV": 0.78, "valence_top_at": "A", "conduction_bottom_at": "K", "valence_spin_splitting_meV": 0, "valence_spin_splitting_coefficient_α_eV_Å": "under 0.05", "conduction_spin_splitting_meV": 1}, "ground_state": {"method": "r²SCAN", "program": "dft", "energy_above_hull_meV_per_atom": 14, "magnetic_order": "none"}, "notes_on_the_results": {"notes": ["Without the coupling, the valence edge at A has three levels within 706 meV. With it, the second pair of levels there lies 541 meV lower than the first, and the third 1.08 eV lower. The closest fit to one threefold level has a split-off energy of 646 meV. That doesn't count as a value, since levels so far apart may be unrelated, and fit by chance.", "Without the coupling, the conduction edge isn't a threefold level that lies clear of the other bands, so it gets no split-off energy.", "Spins at the valence edge: the band's two branches lie within 1 meV of each other. Near A they have no splitting that is linear in k, or one with a coefficient under 0.05 eV Å.", "Spins at the conduction edge: the band's two branches lie 1.1 meV apart. The edge is a valley away from the k-points at which time reversal makes them meet, so it has no linear coefficient.", "The remaining notes are on the crystal's structure and ground state.", "Without spin–orbit coupling, a narrow gap in r²SCAN of a compound of Sb, Te, Hg or Tl can be too wide as well as too narrow."]}, "run_times": {"this_property": ["r²SCAN+SOC single point with band energies (3 atoms, 7×7×7 k-mesh, with a search for the band edges over many further k-points): 11 s on 4 vCPUs (Intel Xeon)."]}}